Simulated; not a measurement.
{"formula": "Ca3ScAl8", "space_group": "R3m", "property": "electric field gradients and quadrupole couplings", "method": {"name": "r²SCAN", "program": "dft", "known_error": "In our tests on 74 crystals, 83 quadrupole couplings of various elements lay typically 10% from the measured ones, and within 25% four times in five, though small ones can be far off."}, "notes": ["The gradients are for atoms at rest. Vzz is the tensor's principal value of largest size. A coupling is the size of eQVzz/h, for the isotope's tabulated quadrupole moment Q (Stone, IAEA, INDC(NDS)-0833, 2021). A site's number counts its element's sites in the structure's order."], "caution": "Some of these results are doubtful; see the notes after them.", "structure": {"cell": {"a": 5.566, "c": 27.252}, "sites": [["Ca", "3a", 0, 0, 0], ["Ca", "3a", 0, 0, 0.1253], ["Ca", "3a", 0, 0, 0.5008], ["Sc", "3a", 0, 0, 0.6256], ["Al", "3a", 0, 0, 0.3127], ["Al", "3a", 0, 0, 0.8128], ["Al", "9b", 0.1661, 0.8339, 0.8982], ["Al", "9b", 0.168, 0.832, 0.3941]], "relaxed_in": "r²SCAN", "starting_structure": "a calculated one from the Alexandria database"}, "values": {"sites": {"Ca1": {"Vzz_1e21_V_per_m2": 0.61, "asymmetry": 0.0, "isotope": "43Ca", "quadrupole_coupling_size_MHz": 0.602, "highest_NQR_line_MHz": 0.129}, "Ca2": {"Vzz_1e21_V_per_m2": -0.08, "asymmetry": 0.0, "isotope": "43Ca", "quadrupole_coupling_size_MHz": 0.075, "highest_NQR_line_MHz": 0.016}, "Ca3": {"Vzz_1e21_V_per_m2": -0.45, "asymmetry": 0.0, "isotope": "43Ca", "quadrupole_coupling_size_MHz": 0.445, "highest_NQR_line_MHz": 0.095}, "Sc": {"Vzz_1e21_V_per_m2": 0.14, "asymmetry": 0.0, "isotope": "45Sc", "quadrupole_coupling_size_MHz": 0.725, "highest_NQR_line_MHz": 0.155}, "Al1": {"Vzz_1e21_V_per_m2": 0.45, "asymmetry": 0.0, "Vzz_axis": "along c", "isotope": "27Al", "quadrupole_coupling_size_MHz": 1.6, "highest_NQR_line_MHz": 0.481}, "Al2": {"Vzz_1e21_V_per_m2": 0.87, "asymmetry": 0.0, "Vzz_axis": "along c", "isotope": "27Al", "quadrupole_coupling_size_MHz": 3.07, "highest_NQR_line_MHz": 0.922}, "Al3": {"Vzz_1e21_V_per_m2": 0.65, "asymmetry": 0.19, "Vzz_axis": "at 32° to its shortest bond (to Al)", "isotope": "27Al", "quadrupole_coupling_size_MHz": 2.29, "highest_NQR_line_MHz": 0.683}, "Al4": {"Vzz_1e21_V_per_m2": 0.74, "asymmetry": 0.19, "Vzz_axis": "at 35° to its shortest bond (to Al)", "isotope": "27Al", "quadrupole_coupling_size_MHz": 2.61, "highest_NQR_line_MHz": 0.777}}}, "ground_state": {"method": "r²SCAN", "program": "dft", "energy_above_hull_meV_per_atom": 27, "magnetic_order": "none"}, "notes_on_the_results": {"notes": ["At Al1, a coarser mesh of k-points changes the gradient by 8%.", "At Al4, a coarser mesh of k-points changes the gradient by 7%.", "By Löwdin's projections, Al2's p orbital along the axis of Vzz holds 0.66 electrons, and the two across it 0.84 each on average; Al3's p orbital along the axis of Vzz holds 0.67 electrons, and the two across it 0.84 each on average; Al4's p orbital along the axis of Vzz holds 0.67 electrons, and the two across it 0.84 each on average. These counts move charge from anions to cations, so they compare only between sites with like neighbours, and to about 0.03 electron. In our tests an imbalance of under 0.2 electron followed the gradient poorly.", "At Ca1, Ca2, Ca3 and Sc, a coarser mesh of k-points may change the gradient by up to a quarter, or by 0.04 × 10²¹ V/m² where it is small."]}, "run_times": {"this_property": ["r²SCAN single point with electric field gradients (12 atoms, 864 k-points): 9 s on 16 vCPUs (AMD EPYC).", "r²SCAN single point with electric field gradients (12 atoms, 392 k-points): 19 s on 4 vCPUs (AMD EPYC).", "r²SCAN single point (12 atoms, 392 k-points): 19 s on 4 vCPUs (AMD EPYC).", "Together these used 4.9 vCPU-minutes."]}}